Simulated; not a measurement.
{"formula": "TlAgFeBr4", "space_group": "I-4", "property": "Bader charges", "method": {"name": "r²SCAN+U+rVV10 (U = 2.5 eV on Fe), with Bader's analysis of the density", "program": "our DFT code", "known_error": "In our tests on over 100 crystals, our DFT code's and VASP's mean charges of an element differed by 0.01 e in the median, and by about 0.3 e at most, in perchlorates, where our DFT code's match a calculation with all the electrons."}, "notes": ["A Bader charge is not an oxidation state: in a salt it's usually smaller, and in an alloy it also counts how the atoms share the space.", "Our own script averages the atoms' charges, and gives any maximum of the density on a bond between two like atoms of a non-metal or metalloid to those atoms.", "The values leave out spin–orbit coupling.", "The remaining notes are on the crystal's structure and ground state.", "In our tests on five chlorides and bromides, the gap in r²SCAN with a U was up to 1.5 eV too narrow.", "r²SCAN+U+rVV10 can choose the wrong magnetic order, or give one to a crystal that really has none."], "caution": "The crystal's structure or ground state is in some doubt; see the notes after the results.", "values": {"mean_charges_e": {"Tl": 0.7, "Ag": 0.48, "Fe": 1.21, "Br": -0.6}, "mean_basin_volumes_Å3": {"Tl": 31.7, "Ag": 22.7, "Fe": 15.5, "Br": 37.0}}, "structure": {"cell": {"a": 7.531, "c": 8.103}, "sites": [["Tl", "2a", 0, 0, 0], ["Ag", "2b", 0, 0, 0.5], ["Fe", "2c", 0, 0.5, 0.25], ["Br", "8g", 0.1903, 0.2514, 0.3483]], "relaxed_in": "r²SCAN+U+rVV10 (U = 2.5 eV on Fe)", "starting_structure": "a calculated one from the Alexandria database"}, "ground_state": {"method": "r²SCAN+U+rVV10", "program": "our DFT code", "energy_above_hull_meV_per_atom": 122, "magnetic_order": "ferromagnetic", "kind_of_order_is_decided_in_this_method": false}, "notes_on_the_results": {"notes": ["The basins leave out 5% of the cell, where the density is under 0.001 electrons per bohr³.", "The remaining notes are on the crystal's structure and ground state.", "The crystal's relaxation moved far from the starting structure.", "The magnetic order is undecided, since the lowest states are too close to rank with confidence.", "The gap depends on the order: in r²SCAN+U+rVV10 and on the same k-points, another state, with opposed spins and no net moment, has a gap that is 0.10 eV wider."]}, "run_times": {"this_property": ["Our DFT code, r²SCAN+U+rVV10 single point with Bader charges (7 atoms, 192 k-points, spin-polarised): 1.9 min on 4 vCPUs (Intel Xeon)."]}}